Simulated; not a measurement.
{"series": "Exchange of hydroxide, oxide or water for C₆H₆O₂, to give Si(IV) with n × catecholate, at a net charge of 0", "what_changes": "the number of ligands, n", "about": "These values are gathered from the members' own records, and the series may have further members that aren't given here. A pair of members is compared in the methods that have both. The methods disagree on it if two put it in opposite orders, each by more than any stated margin, and it's otherwise too close to tell if one is within that margin. Signs are counted likewise. A percentage is null where the mean size is within the margin. Agreement between methods doesn't show that they're right.", "quantities": [{"quantity": "log₁₀ K of exchange, with 12 outer waters", "methods_and_checks": ["Single points in def2-TZVPD and SMD water, with any CCSD(T) in a local approximation (DLPNO) and near its basis limit, on B3LYP-D4's structures and vibrations of the lowest forms that a learned potential proposed, at 25 °C. Any CCSD(T) has ωB97M-V's outer waters. All methods share their arrangements, which scatter by about 6 kJ/mol a solute, so small differences between members may be chance. We found too few measured constants of this sort to check it. As a rough guide, this is the check of our binding constants. Against 553 binding constants that were measured, or follow from measured constants, ωB97M-V's values with 12 outer waters were 2.5 powers of ten off on average (50% of their mean size), with a mean error of +1.8."], "members": [{"member": "n = 1", "note": "[Si(OH)₄] + C₆H₆O₂ ⇌ [Si(C₆H₅O₂)(OH)₃] + H₂O.", "ωB97M-V": -3.4, "PBE0-D3(BJ)": -3.7, "r²SCAN-D4": -4.3, "CCSD(T)": -3.4}, {"member": "n = 2", "note": "[Si(C₆H₅O₂)(OH)₃] + C₆H₆O₂ ⇌ [Si(C₆H₅O₂)₂(OH)₂] + H₂O.", "ωB97M-V": -2.7, "PBE0-D3(BJ)": -2.8, "r²SCAN-D4": -3.7}], "agreement": {"margin": 0.5, "all methods": {"on_each_member's_sign": {"agree": 2, "disagree": 0}, "on_each_pair's_order": {"agree": 1, "disagree": 0}}, "PBE0-D3(BJ) against ωB97M-V": {"on_each_member's_sign": {"agree": 2, "disagree": 0}, "on_each_pair's_order": {"agree": 1, "disagree": 0}, "mean_difference": -0.2, "mean_absolute_difference_as_percent_of_the_mean_size": 6.6, "mean_absolute_difference_in_changes_between_members_as_percent_of_their_mean_size": 28.6}, "r²SCAN-D4 against ωB97M-V": {"on_each_member's_sign": {"agree": 2, "disagree": 0}, "on_each_pair's_order": {"agree": 1, "disagree": 0}, "mean_difference": -0.95, "mean_absolute_difference_as_percent_of_the_mean_size": 31.1, "mean_absolute_difference_in_changes_between_members_as_percent_of_their_mean_size": 14.3}}}, {"quantity": "log₁₀ K of exchange, with no outer waters", "methods_and_checks": ["Single points in def2-TZVPD and SMD water, with any CCSD(T) in a local approximation (DLPNO) and near its basis limit, on B3LYP-D4's structures and vibrations of the lowest forms that a learned potential proposed, at 25 °C. Each species' form was chosen by ωB97M-V, allowing for outer waters, and so needn't be its lowest without them, or in another method. We found too few measured constants of this sort to check it. As a rough guide, this is the check of our binding constants. Against 553 binding constants that were measured, or follow from measured constants, ωB97M-V's values with no outer waters were 9.3 powers of ten off on average (185% of their mean size), with a mean error of +9.3."], "members": [{"member": "n = 1", "note": "[Si(OH)₄] + C₆H₆O₂ ⇌ [Si(C₆H₅O₂)(OH)₃] + H₂O.", "ωB97M-V": -3.0, "PBE0-D3(BJ)": -3.5, "r²SCAN-D4": -3.5, "LC-ωPBE-D3(BJ)": -3.1, "CCSD(T)": -3.0}, {"member": "n = 2", "note": "[Si(C₆H₅O₂)(OH)₃] + C₆H₆O₂ ⇌ [Si(C₆H₅O₂)₂(OH)₂] + H₂O.", "ωB97M-V": -1.9, "PBE0-D3(BJ)": -2.8, "r²SCAN-D4": -2.8, "LC-ωPBE-D3(BJ)": -1.6}], "agreement": {"margin": 0.5, "all methods": {"on_each_member's_sign": {"agree": 2, "disagree": 0}, "on_each_pair's_order": {"agree": 1, "disagree": 0}}, "PBE0-D3(BJ) against ωB97M-V": {"on_each_member's_sign": {"agree": 2, "disagree": 0}, "on_each_pair's_order": {"agree": 1, "disagree": 0}, "mean_difference": -0.7, "mean_absolute_difference_as_percent_of_the_mean_size": 28.6, "mean_absolute_difference_in_changes_between_members_as_percent_of_their_mean_size": 36.4}, "r²SCAN-D4 against ωB97M-V": {"on_each_member's_sign": {"agree": 2, "disagree": 0}, "on_each_pair's_order": {"agree": 1, "disagree": 0}, "mean_difference": -0.7, "mean_absolute_difference_as_percent_of_the_mean_size": 28.6, "mean_absolute_difference_in_changes_between_members_as_percent_of_their_mean_size": 36.4}, "LC-ωPBE-D3(BJ) against ωB97M-V": {"on_each_member's_sign": {"agree": 2, "disagree": 0}, "on_each_pair's_order": {"agree": 1, "disagree": 0}, "mean_difference": 0.1, "mean_absolute_difference_as_percent_of_the_mean_size": 8.2, "mean_absolute_difference_in_changes_between_members_as_percent_of_their_mean_size": 36.4}}}, {"quantity": "the product's shortest bond from the centre to that ligand, in Å", "methods_and_checks": ["B3LYP-D4 in C-PCM water, with no outer waters. Each species' form was chosen by ωB97M-V, allowing for outer waters, and so needn't be its lowest without them, or in another method."], "members": [{"member": "n = 1", "note": "In [Si(C₆H₅O₂)(OH)₃].", "B3LYP-D4": 1.644}, {"member": "n = 2", "note": "In [Si(C₆H₅O₂)₂(OH)₂].", "B3LYP-D4": 1.64}]}]}